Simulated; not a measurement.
{"formula": "C8H13NO3S", "space_group": "P2_1", "property": "orbital make-up of the electronic states", "method": {"name": "r²SCAN+rVV10, with Löwdin's projections of the states", "program": "our DFT code", "known_error": "In our tests on 61 crystals, our DFT code and VASP agreed within 0.05 eV on a centre and 1 point on a share nine times in ten, but another choice of orbitals often changes a share by 10 to 60% of itself, and typically moves a centre by 0.1 eV, or by 0.3 for an early metal's d and 0.7 for a metal's p."}, "notes": ["Our DFT code projects the states on free atoms' orbitals, made orthogonal by Löwdin's method, and our own script averages over energy, so counts and shares are approximate.", "A shell's centre is the mean energy of the middle 80% of its filled states, over all its element's atoms, and its marks are the means around their 10% and 90% points. Its count includes its share of the bonds, so a formally empty shell has one too.", "Energies are from the valence-band top, and states are counted down to −12 eV. A shell may have gaps between its marks, so its centre is a mean and needn't be a level. Weight in a distant band can pull a mark far out, and the centre too.", "The shares of the highest filled and the lowest empty state are means over any states that are degenerate with them. Those within 0.3 eV can differ, since a flatter band nearby can outweigh that state.", "The rest of the states lies in shells that aren't named, such as most elements' outer s, or in no orbital, as between the atoms.", "The remaining notes are on the crystal's structure and ground state.", "In a crystal of molecules, the gap in r²SCAN+rVV10 was typically 35 to 45% narrower than by G₀W₀ in our tests."], "caution": "Some of these results are doubtful; see the notes after them.", "values": {"filled_shells": {"C 2p": {"electrons_per_atom": 2.7, "centre_eV": -4.56, "lower_mark_eV": -8.6, "upper_mark_eV": -2.1}, "H 1s": {"electrons_per_atom": 0.7, "centre_eV": -5.35, "lower_mark_eV": -11.5, "upper_mark_eV": -2.5}, "O 2p": {"electrons_per_atom": 4.6, "centre_eV": -3.52, "lower_mark_eV": -7.4, "upper_mark_eV": -0.7}, "N 2p": {"electrons_per_atom": 3.7, "centre_eV": -4.82, "lower_mark_eV": -9.4, "upper_mark_eV": -0.4}, "S 3p": {"electrons_per_atom": 4.0, "centre_eV": -2.06, "lower_mark_eV": -6.6, "upper_mark_eV": -0.2}}, "shares_within_0.3_eV_of_the_valence_band_top_percent": {"O 2p": 36, "S 3p": 27, "N 2p": 18, "C 2p": 14, "H 1s": 2, "the rest": 4}, "shares_within_0.3_eV_of_the_conduction_band_bottom_percent": {"C 2p": 46, "O 2p": 21, "S 3p": 12, "H 1s": 8, "N 2p": 1, "the rest": 12}, "shares_of_the_highest_filled_state_percent": {"O 2p": 41, "N 2p": 21, "S 3p": 18, "C 2p": 16, "H 1s": 1, "the rest": 4}, "shares_of_the_lowest_empty_state_percent": {"C 2p": 44, "O 2p": 20, "S 3p": 12, "H 1s": 11, "N 2p": 1, "the rest": 13}}, "structure": {"cell": {"a": 5.041, "b": 17.544, "c": 5.69, "beta": 107.53}, "sites": [["C", "2a", 0.0595, 0, 0.157], ["C", "2a", 0.1032, 0.0101, 0.8998], ["C", "2a", 0.135, 0.4567, 0.2315], ["C", "2a", 0.1394, 0.6243, 0.2789], ["C", "2a", 0.2116, 0.7991, 0.6301], ["C", "2a", 0.3448, 0.7377, 0.5152], ["C", "2a", 0.4418, 0.193, 0.2867], ["C", "2a", 0.4586, 0.7726, 0.3217], ["H", "2a", 0.0536, 0.5471, 0.7939], ["H", "2a", 0.057, 0.8305, 0.4879], ["H", "2a", 0.1116, 0.7742, 0.7575], ["H", "2a", 0.2452, 0.9854, 0.3065], ["H", "2a", 0.2729, 0.1024, 0.7551], ["H", "2a", 0.2987, 0.9824, 0.9017], ["H", "2a", 0.2886, 0.7979, 0.1758], ["H", "2a", 0.2912, 0.2326, 0.1704], ["H", "2a", 0.3299, 0.152, 0.365], ["H", "2a", 0.3712, 0.839, 0.7315], ["H", "2a", 0.3992, 0.3185, 0.5936], ["H", "2a", 0.4312, 0.2315, 0.7573], ["H", "2a", 0.4562, 0.6631, 0.8308], ["O", "2a", 0.1054, 0.6874, 0.3969], ["O", "2a", 0.2552, 0.4449, 0.4444], ["O", "2a", 0.3536, 0.603, 0.2387], ["N", "2a", 0.1008, 0.084, 0.7958], ["S", "2a", 0.1759, 0.4191, 0.9521]], "relaxed_in": "r²SCAN+rVV10", "starting_structure": "a measured one from the Crystallography Open Database"}, "ground_state": {"method": "r²SCAN+rVV10", "program": "our DFT code", "energy_above_hull_meV_per_atom": 159, "magnetic_order": "none"}, "notes_on_the_results": {"notes": ["What a shell has below the lowest energy that is counted, as in the 2s bands of N, O and F, is left out, so its count can be short. That limit may run through a band here, so the marks and centres of H 1s may depend on it.", "The remaining notes are on the crystal's structure and ground state.", "Its volume ends 6% smaller than in the measured structure from which it began. The calculation leaves out thermal and zero-point expansion."]}, "run_times": {"this_property": ["Our DFT code, r²SCAN+rVV10 single point with density of states (52 atoms, 75 k-points, 480-point k-mesh for the density of states): 3.9 min on 16 vCPUs (Intel Xeon)."]}}